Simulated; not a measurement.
{"material": "amorphous SiO₂/largely crystalline HfO₂ with an oxide layer of 75% Nb and 25% Ga", "family": "dipole layers between amorphous silica and largely crystalline hafnia", "design": {"dopant": "Ga", "codopant": "Nb", "share": 75}, "added_cations_1e14_per_cm2": {"Ga": 1.81, "Nb": 5.44}, "method": "Learned potentials made this structure. NEP89 quenched the two films, and PET-MAD relaxed them, and then, with every mass set to 25 u, melted the middle of the stack at 5000 K, held it at 3200 K for 4.5 ps, cooled it to 1400 K in 9 ps and then to 100 K, and relaxed it. r²SCAN at 500 eV (PAW, Γ point, dipole correction) then relaxed it for up to 12 steps, towards 0.12 eV/Å. Atoms tagged 0 stayed where the potentials put them, and those tagged 2 moved as one body. The undoped stacks' and crystalline oxides' values were calculated beforehand in the DFT code, with the same PAW files. A threshold shift is the vacuum step of a blank, which is the same stack with a layer of HfO₂, less this stack's.", "check_against_measurements": "This method missed its check: for six elements, differences between mean shifts were 0.32 V off, where 0.25 was allowed and predicting no change gives 0.44. That supports a large change's direction, and not its size. The other quantities are unchecked. No measured shift was compared for Ga. No measured shift was compared for Nb.", "limits": "There is no silicon channel, gate metal or fixed charge, and the layer was put at the interface by hand. The potentials have no explicit long-range electrostatics. PET-MAD's energies favour large dipoles more than r²SCAN's do, so it probably exaggerates differences between layers. The slab's free faces can set its gap. The melt's height is fixed by an assumed volume for each oxide, which the added thickness mostly repeats.", "note": "This is one small glass. Its step scatters from glass to glass by 0.6 to 1.2 V, depending on the layer, so only the mean of many is a prediction. A state's shares are as the DFT code divides it among the atoms, and another division would give other shares.", "zero_of_the_shifts": "The blank only adds HfO₂ to HfO₂, which should shift nothing, yet its vacuum step lies 0.26 ± 0.05 V from that of the stack with no layer, for an unknown cause. So the zero of these shifts is unsure by about that much, and those from the blank were mostly more negative than the measured ones. This layer's mean shift is negative from the blank and positive from the stack with no layer, so the calculation doesn't show which way it moves a threshold.", "threshold_shift_of_all_cells_V": {"mean": -0.053, "standard_error": 0.064, "cells": 125, "mean_from_the_stack_with_no_layer": 0.201}, "r2SCAN": {"vacuum_step_hafnia_less_silica_eV": -1.366, "slab_gap_eV": 3.276, "highest_filled_state_shares": {"O": 0.94, "Si": 0.0, "Hf": 0.06, "Ga": 0.0, "Nb": 0.0}, "lowest_empty_state_shares": {"O": 0.36, "Si": 0.03, "Hf": 0.06, "Ga": 0.0, "Nb": 0.54}, "threshold_shift_V": 0.275, "largest_force_left_eV_per_angstrom": 0.117, "dopants": {"Ga": {"effective_coordination_number": 3.97, "oxygen_bond_angstrom": 1.868, "share_of_its_oxygens_on_Si": 0.0, "share_of_its_oxygens_on_Hf": 0.88}, "Nb": {"effective_coordination_number": 4.6, "oxygen_bond_angstrom": 1.909, "share_of_its_oxygens_on_Si": 0.24, "share_of_its_oxygens_on_Hf": 0.64}}, "Si_O_Si_bridges": 44, "oxygens_on_one_Si": 8, "O_O_bonds": 0}, "structure_from_the_learned_potentials": {"cell_angstrom": [10.5, 10.5, 30.0], "elements": "O O O Si O O Si Si O O O O O O Si O O Si Si O O O Si O O Si Si Si Si O O O Si Si O O O O O O O O O Si O Si O O O O O O Si Si Si O Si O Si O Si O O Si O Si Si O O O O O O O Hf Hf O O O Hf O O O Hf O Hf Hf O O O O Hf O Hf O O Hf O Hf O Hf O O Hf O Hf O O O O O O Hf O O O O Hf Hf Hf O O O O O Hf O Hf O O O Hf Hf Hf O O Hf O Hf O O O O O O O Ga O O O Nb O O O Nb Ga O O O O O O O O Nb Nb Nb O Nb O", "tags": "01010100010011000111100111110000001010000111001100110011100000001111001121211112211112222111111121111222212212222111221122211112121121122122112111111111111111111111111111", "positions_angstrom": [[1.491, 1.993, 8.992], [2.302, 4.654, 10.263], [9.067, 2.102, 5.486], [3.373, 10.177, 12.148], [9.126, 8.83, 7.644], [3.635, 5.804, 12.414], [10.117, 4.784, 8.368], [3.852, 3.66, 6.655], [1.049, 8.034, 7.71], [5.415, 8.433, 9.859], [8.272, 7.332, 5.643], [5.706, 0.946, 8.213], [7.43, 2.244, 9.81], [0.466, 10.104, 9.118], [5.2, 6.271, 7.269], [8.322, 10.027, 5.448], [3.523, 3.583, 8.215], [1.268, 0.666, 10.022], [3.496, 4.77, 13.693], [10.21, 1.032, 13.849], [8.978, 6.734, 12.147], [2.605, 4.09, 5.742], [10.39, 8.672, 8.646], [2.553, 10.384, 10.711], [1.179, 6.307, 11.846], [7.296, 2.443, 11.424], [6.166, 9.279, 10.96], [9.747, 0.646, 12.327], [1.323, 4.971, 6.117], [8.034, 4.657, 5.84], [4.728, 7.453, 6.264], [4.507, 6.543, 8.717], [7.152, 0.854, 8.964], [3.943, 8.838, 6.559], [2.928, 7.41, 10.415], [4.949, 4.838, 6.565], [9.97, 4.653, 9.933], [9.481, 3.463, 7.664], [6.614, 1.457, 5.767], [8.233, 0.871, 7.745], [0.058, 4.29, 5.378], [7.16, 10.229, 10.082], [4.341, 3.514, 13.156], [4.017, 7.91, 9.332], [1.112, 4.947, 7.745], [1.286, 8.006, 6.098], [0.337, 1.177, 11.255], [3.609, 2.553, 10.649], [4.82, 10.1, 6.133], [6.773, 6.34, 7.53], [5.833, 1.89, 11.837], [9.706, 7.999, 10.018], [9.26, 3.594, 6.046], [5.319, 1.043, 6.622], [2.664, 3.196, 9.508], [2.7, 9.204, 13.214], [4.31, 2.314, 12.1], [9.29, 6.03, 7.728], [9.034, 8.709, 6.019], [0.013, 8.662, 5.37], [8.076, 6.075, 6.647], [2.578, 8.879, 5.709], [1.52, 6.485, 5.62], [8.101, 0.973, 6.122], [7.307, 8.414, 11.695], [2.624, 6.0, 11.172], [8.911, 8.249, 11.463], [0.001, 3.529, 16.081], [3.565, 8.89, 8.138], [4.25, 2.17, 6.226], [4.956, 9.798, 11.877], [7.434, 3.956, 11.996], [6.924, 5.373, 23.924], [3.161, 2.397, 17.537], [4.212, 5.61, 24.024], [3.102, 8.69, 20.003], [1.647, 8.351, 18.635], [3.444, 10.271, 16.154], [0.676, 10.019, 20.706], [4.328, 1.707, 24.063], [8.236, 0.258, 24.066], [3.311, 7.312, 16.687], [5.605, 3.683, 20.523], [0.772, 10.168, 18.011], [2.6, 4.057, 20.907], [6.993, 7.3, 23.238], [1.429, 3.566, 22.455], [5.29, 7.323, 24.457], [0.009, 3.49, 24.043], [7.937, 2.577, 18.66], [0.747, 1.298, 16.691], [8.817, 5.65, 20.251], [0.086, 5.138, 22.04], [2.83, 8.684, 15.153], [8.336, 1.24, 21.611], [1.563, 7.054, 14.677], [9.586, 9.08, 23.859], [0.912, 9.206, 16.162], [4.091, 5.113, 20.22], [8.179, 3.845, 21.001], [9.374, 2.402, 20.082], [8.052, 8.058, 24.63], [8.339, 6.183, 22.093], [9.202, 5.11, 23.618], [5.719, 1.956, 22.63], [4.032, 0.541, 17.794], [2.742, 2.116, 22.982], [4.922, 5.397, 22.209], [2.484, 0.178, 18.992], [2.357, 5.022, 23.461], [3.006, 10.499, 24.223], [8.511, 9.014, 22.149], [6.414, 3.878, 22.476], [10.253, 4.838, 19.156], [4.676, 9.495, 18.996], [4.605, 7.171, 19.887], [10.285, 6.77, 24.104], [4.201, 8.937, 23.693], [8.012, 4.667, 13.819], [7.606, 0.314, 18.057], [4.659, 3.657, 24.538], [5.52, 0.018, 24.184], [8.047, 3.297, 23.522], [0.712, 2.53, 19.1], [0.202, 6.536, 16.984], [9.405, 9.213, 20.264], [10.069, 7.312, 20.218], [9.413, 1.802, 23.4], [5.835, 1.438, 18.132], [0.234, 0.352, 24.011], [3.305, 9.564, 21.853], [6.153, 8.028, 18.812], [6.856, 0.117, 22.558], [1.002, 6.441, 18.918], [2.823, 5.608, 18.673], [2.905, 7.35, 23.919], [1.715, 0.22, 22.49], [5.795, 6.772, 17.087], [1.321, 6.827, 22.712], [5.826, 8.771, 22.29], [0.281, 1.959, 21.829], [2.171, 6.956, 20.859], [0.863, 8.796, 22.826], [6.658, 9.226, 17.168], [7.393, 6.573, 19.346], [9.536, 8.956, 18.09], [6.181, 3.159, 18.836], [6.807, 6.05, 14.535], [5.029, 4.511, 18.232], [8.15, 3.008, 14.866], [6.534, 7.662, 15.55], [2.113, 4.676, 16.622], [4.203, 5.212, 15.101], [9.615, 9.52, 12.177], [10.131, 5.336, 11.656], [9.887, 8.133, 16.41], [8.619, 0.74, 16.356], [9.451, 0.586, 19.099], [5.044, 8.387, 14.796], [3.462, 1.152, 12.811], [1.934, 4.482, 13.988], [8.381, 8.181, 15.406], [8.348, 1.408, 12.119], [9.906, 3.975, 12.752], [0.818, 5.516, 15.274], [3.935, 5.637, 16.952], [1.413, 2.95, 17.468], [9.599, 5.633, 14.604], [9.611, 1.935, 15.397], [7.359, 9.556, 19.718]]}, "structure_after_r2SCAN": {"cell_angstrom": [10.5, 10.5, 30.0], "elements": "O O O Si O O Si Si O O O O O O Si O O Si Si O O O Si O O Si Si Si Si O O O Si Si O O O O O O O O O Si O Si O O O O O O Si Si Si O Si O Si O Si O O Si O Si Si O O O O O O O Hf Hf O O O Hf O O O Hf O Hf Hf O O O O Hf O Hf O O Hf O Hf O Hf O O Hf O Hf O O O O O O Hf O O O O Hf Hf Hf O O O O O Hf O Hf O O O Hf Hf Hf O O Hf O Hf O O O O O O O Ga O O O Nb O O O Nb Ga O O O O O O O O Nb Nb Nb O Nb O", "tags": "01010100010011000111100111110000001010000111001100110011100000001111001121211112211112222111111121111222212212222111221122211112121121122122112111111111111111111111111111", "positions_angstrom": [[1.491, 1.993, 8.992], [2.302, 4.648, 10.253], [9.067, 2.102, 5.486], [3.397, 10.176, 12.127], [9.126, 8.83, 7.644], [3.669, 5.798, 12.377], [10.117, 4.784, 8.368], [3.852, 3.66, 6.655], [1.049, 8.034, 7.71], [5.415, 8.424, 9.85], [8.272, 7.332, 5.643], [5.706, 0.946, 8.213], [7.453, 2.238, 9.803], [0.476, 10.1, 9.106], [5.2, 6.271, 7.269], [8.322, 10.027, 5.448], [3.523, 3.583, 8.215], [1.284, 0.658, 10.01], [3.542, 4.75, 13.644], [10.252, 1.002, 13.816], [8.985, 6.711, 12.132], [2.605, 4.09, 5.742], [10.39, 8.672, 8.646], [2.58, 10.387, 10.684], [1.19, 6.295, 11.84], [7.327, 2.426, 11.419], [6.18, 9.266, 10.944], [9.762, 0.617, 12.309], [1.323, 4.971, 6.117], [8.034, 4.657, 5.84], [4.728, 7.453, 6.264], [4.507, 6.543, 8.717], [7.152, 0.854, 8.964], [3.943, 8.838, 6.559], [2.919, 7.41, 10.401], [4.949, 4.838, 6.565], [9.981, 4.648, 9.928], [9.481, 3.463, 7.664], [6.614, 1.457, 5.767], [8.233, 0.871, 7.745], [0.058, 4.29, 5.378], [7.169, 10.204, 10.052], [4.413, 3.509, 13.118], [4.013, 7.909, 9.33], [1.112, 4.947, 7.745], [1.286, 8.006, 6.098], [0.349, 1.15, 11.24], [3.624, 2.554, 10.634], [4.82, 10.1, 6.133], [6.773, 6.34, 7.53], [5.858, 1.87, 11.798], [9.717, 7.987, 10.007], [9.26, 3.594, 6.046], [5.319, 1.043, 6.622], [2.665, 3.191, 9.505], [2.732, 9.188, 13.181], [4.343, 2.304, 12.072], [9.29, 6.03, 7.728], [9.034, 8.709, 6.019], [0.013, 8.662, 5.37], [8.076, 6.075, 6.647], [2.578, 8.879, 5.709], [1.52, 6.485, 5.62], [8.101, 0.973, 6.122], [7.319, 8.395, 11.672], [2.628, 5.996, 11.16], [8.922, 8.221, 11.453], [0.09, 3.489, 16.014], [3.565, 8.89, 8.138], [4.25, 2.17, 6.226], [4.978, 9.796, 11.861], [7.483, 3.93, 12.002], [7.015, 5.285, 23.857], [3.211, 2.332, 17.463], [4.303, 5.522, 23.957], [3.148, 8.638, 19.931], [1.709, 8.274, 18.559], [3.492, 10.217, 16.111], [0.766, 9.914, 20.627], [4.42, 1.619, 23.996], [8.327, 0.17, 23.999], [3.383, 7.275, 16.671], [5.701, 3.603, 20.457], [0.838, 10.107, 17.938], [2.708, 3.97, 20.844], [7.085, 7.212, 23.17], [1.521, 3.478, 22.388], [5.382, 7.235, 24.39], [0.101, 3.402, 23.976], [8.015, 2.471, 18.604], [0.776, 1.267, 16.66], [8.891, 5.574, 20.182], [0.179, 5.055, 21.964], [2.891, 8.632, 15.106], [8.428, 1.145, 21.548], [1.672, 6.981, 14.623], [9.678, 8.992, 23.792], [0.976, 9.145, 16.081], [4.18, 5.037, 20.157], [8.282, 3.757, 20.939], [9.467, 2.317, 20.027], [8.144, 7.97, 24.563], [8.43, 6.095, 22.026], [9.293, 5.022, 23.55], [5.81, 1.868, 22.563], [4.09, 0.487, 17.74], [2.834, 2.028, 22.915], [5.013, 5.309, 22.142], [2.543, 0.107, 18.922], [2.449, 4.934, 23.394], [3.098, 10.411, 24.156], [8.602, 8.925, 22.082], [6.505, 3.79, 22.408], [10.317, 4.77, 19.055], [4.736, 9.442, 18.943], [4.645, 7.102, 19.8], [10.376, 6.682, 24.036], [4.293, 8.848, 23.626], [8.053, 4.623, 13.839], [7.683, 0.259, 18.01], [4.75, 3.569, 24.471], [5.611, -0.071, 24.116], [8.138, 3.209, 23.455], [0.796, 2.462, 19.055], [0.267, 6.477, 16.907], [9.48, 9.125, 20.195], [10.145, 7.227, 20.152], [9.504, 1.714, 23.333], [5.902, 1.369, 18.063], [0.325, 0.264, 23.944], [3.396, 9.493, 21.782], [6.205, 7.974, 18.766], [6.947, 0.029, 22.491], [1.076, 6.369, 18.848], [2.883, 5.493, 18.61], [2.996, 7.262, 23.852], [1.807, 0.132, 22.423], [5.851, 6.732, 17.05], [1.413, 6.739, 22.645], [5.918, 8.683, 22.223], [0.364, 1.878, 21.754], [2.241, 6.878, 20.778], [0.955, 8.708, 22.759], [6.728, 9.165, 17.116], [7.456, 6.535, 19.332], [9.609, 8.877, 18.02], [6.268, 3.085, 18.768], [6.857, 5.992, 14.558], [5.118, 4.441, 18.169], [8.218, 2.978, 14.887], [6.597, 7.643, 15.519], [2.189, 4.628, 16.546], [4.245, 5.198, 15.049], [9.624, 9.492, 12.168], [10.144, 5.304, 11.664], [9.946, 8.076, 16.33], [8.68, 0.667, 16.301], [9.54, 0.506, 19.039], [5.106, 8.345, 14.749], [3.492, 1.149, 12.792], [1.987, 4.416, 13.912], [8.443, 8.143, 15.32], [8.357, 1.366, 12.106], [9.95, 3.911, 12.718], [0.89, 5.458, 15.214], [4.01, 5.598, 16.909], [1.483, 2.933, 17.427], [9.67, 5.604, 14.523], [9.68, 1.882, 15.38], [7.432, 9.499, 19.662]]}, "run_times": ["melt and quench of 2 cells with the learned potential PET-MAD, 64 runs (170 atoms): 2,083 to 6,668 s each on 4 vCPUs (AMD EPYC, Intel Xeon).", "r²SCAN relaxation, 128 runs (170 atoms): 102 to 1,479 s each on 16 vCPUs (AMD EPYC, Intel Xeon).", "HSE06 single point, 4 runs (170 atoms): 487 to 857 s each on 16 vCPUs (AMD EPYC, Intel Xeon)."]}